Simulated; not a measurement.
{"reaction": "[VO₂Cl₂]⁻ + H₂O + H⁺ + e⁻ ⇌ [VOCl₂(OH)(H₂O)]⁻", "what": "Reduction of V(V) with 2 × chloride, at a net charge of −1, to V(IV), with a proton for each electron", "ligand": {"name": "chloride", "as_a_neutral_molecule": "HCl", "SMILES_without_its_movable_protons,_and_with_its_donors_numbered": "[Cl-:1]"}, "about": "An equilibrium in water at 25 °C and infinite dilution, of the sort that decides what wet etches, cleans and polishes dissolve and keep in solution. A complex here has one central atom, and is given in its lowest form found, with whatever number of bound waters that has. Ions and ligands are crossed to fill series, so many of these species would really precipitate, polymerise or react further, or form too slowly to be seen, and none of that is considered.", "series": ["Reduction of M(V) with 2 × chloride, at a net charge of −1, to M(IV), with a proton for each electron", "Reduction of V(V) with 2 × L, at a net charge of −1, to V(IV), with a proton for each electron", "Reduction of V(V) with n × chloride, at a net charge of −1, to V(IV), with a proton for each electron", "Reduction of V(V) with 2 × chloride, at a net charge of q, to V(IV), with a proton for each electron"], "method": {"solvent": "There are two models of the water, both inside a continuum. The fuller one gives each solute 12 explicit outer waters, beyond any that are bound to its centre. The other has no outer waters. The continuum has no hydrogen bonds, and hydrates small or highly charged ions too weakly, so without outer waters a reaction that neutralises charge is often too favourable by many powers of ten.", "structures": "The learned potential OrbMol-v2, with a cheap continuum and corrections from DFT, searched the number of bound waters, the donors, the protons' places, the shape and the conformation. The lowest forms were then relaxed in B3LYP-D4 by PySCF, in C-PCM water with SMD's radii, with def2-SVP on H to F, def2-TZVP on heavier atoms (less the main groups' f functions), and diffuse functions on N, chalcogens and halogens. They were ranked by their free energy in ωB97M-V, the main method, less 8 kJ/mol for each bound water, which is our estimate of its gain from outer waters. The lowest was given outer waters, as were any close second and any likely form with one or two more bound waters, which may last only among outer ones. The lowest of those was then taken, by that method and the potential's vibrations, or by DFT's own where those were in doubt. It's used in every method. The model with no outer waters uses the form from which that cluster was begun, which needn't be its own lowest. Except under its clusters, a species is described below as it is with no outer waters.", "outer_waters": "The learned potential searched about 250 arrangements of the outer waters on that form, and B3LYP-D4 relaxed the whole of the likeliest cluster in which the solute keeps its protons and ligands. Its vibrations are from one-sided differences of DFT's forces, less the potential's estimate of their anharmonic error. A solute X has the chemical potential of X(H₂O)₁₂, less that of (H₂O)₁₂ at a twelfth of the liquid's concentration. One minimum so stands for the liquid's many arrangements. Bound waters may come off as it relaxes, which leaves more than 12 outer ones, and those further ones are subtracted at water's own chemical potential. The solute's conformation isn't searched again among the waters, so it may keep an inner hydrogen bond that they would really open. A free ligand, or an ion with only water's ligands, usually has the mean of two or three independent searches. Any CCSD(T) value with outer waters is ωB97M-V's, plus what CCSD(T) changes in the reaction without them, in which each proton is for this counted as H₃O⁺ less H₂O. There is none if a species has another form among the waters.", "free_energies": "All methods share the terms for nuclear motion: a rigid rotor with B3LYP-D4's unscaled harmonic vibrations, from differences of its forces, with Grimme's free-rotor entropy for modes under about 100 cm⁻¹. Small imaginary wavenumbers, which waters' nearly free turns often give, count as real. The terms include the spin's multiplicity and the symmetry number, which for a complex and its clusters is that of its donors on the nearest ideal polyhedron, halved if it's chiral and its ligand isn't. A linear complex has the whole molecule's, if that is larger. Other forms, conformers and orbital degeneracy aren't counted. Solutes are at 1 mol/L, and water is the pure liquid.", "stand_ins": "So it searched again, with a closed-shell element standing in for the centre, for the forms and outer waters of [VO₂Cl₂]⁻, and for the forms and outer waters of [VOCl₂(OH)(H₂O)]⁻. DFT relaxed both results with the real element, and the second was taken if it was clearly lower or a new form.", "energies": "Final energies are single points by PySCF, in the def2-TZVPD basis with density fitting, in SMD's continuum of water at 25 °C, with SMD18's radii for Br and I and at least 2 Å for each metal. Elements past Kr have def2's scalar-relativistic core potentials, and there is no other relativity, no spin–orbit coupling and no counterpoise correction. The second continuum is C-PCM, with 1.2 times the van der Waals radii (1.32 Å for H, and at least 2.4 Å for metals) and no surface tensions. The values in a vacuum are on the same structures. There most ions with two or more negative charges don't bind their last electrons, which only the basis holds in. Open shells are unrestricted. Several fillings of the centre's open shell were tried where its levels lie close.", "water": "With outer waters, a water molecule's chemical potential is the step from (H₂O)₁₂ to (H₂O)₁₃, by the means of about 16 searches of each. Without them, it's that of one molecule in the continuum, at 55.34 mol/L.", "electrons": "The electron is at the standard hydrogen electrode, with H₂ gas at 1 bar calculated in the same method.", "properties": "Charges, spins and Wiberg's bond orders are of ωB97M-V's orbitals in SMD, in intrinsic atomic orbitals that are built on the free atoms' Hartree–Fock orbitals. The frontier levels are that calculation's too, where the lowest empty one is often a diffuse state, and the dipole is about the centre of mass.", "tests": "Of 464 species that were searched again with twice the starts, 13 came out over 14 kJ/mol lower with outer waters, which is 2.5 powers of ten in a constant, and 13 as much higher. The largest fall was 25 kJ/mol. Of 925 searches of outer waters on ions that had several, 1 ended over 25 kJ/mol above their middle one, or the lower of two. Such a stray is left out, but wouldn't be noticed in a complex with a ligand, which nearly always has only one. In 189 reactions with no outer waters, ωB97M-V/def2-QZVPPD was 2.9 kJ/mol from the main method on average (4.2% of their free energies' mean size). In 189 reactions with no outer waters, ωB97M-V by Psi4 was 0.9 kJ/mol from the main method on average (1.3% of their free energies' mean size).", "runs": "The runs below include those on rival forms, whose warnings needn't apply to the forms that are used."}, "results": [{"model": "with 12 outer waters", "equation": "[VO₂Cl₂]⁻ + H₂O + H⁺ + e⁻ ⇌ [VOCl₂(OH)(H₂O)]⁻", "known_error": "Against 76 potentials that were measured, or follow from measured constants, ωB97M-V's values with 12 outer waters were 0.20 V off on average (34% of their mean size), with a mean error of +0.12. The other methods' average misses were: PBE0-D3(BJ) 0.19, r²SCAN-D4 0.31, CCSD(T) 0.08 (on 12). Between like-charged cases that differ only in the ion or the ligand, the 104 changes were off by 35% of their measured mean size, and 96% of the 83 of 0.2 V or more had the right sign. Within one oxidation state, the 46 changes were off by 14% of their measured mean size, and 100% of the 35 of 0.2 V or more had the right sign. The check of ωB97M-V, whose marks were 0.3 V, 50% and 85%, was passed. For the 6 with this case's charges, the mean error was +0.17, with a standard deviation of 0.39. For the 6 with this ligand, the mean error was +0.02, with a standard deviation of 0.19. Too few have this ion to give an error for those.", "scatter": "Independent searches of one solute's outer waters scatter by about 6 kJ/mol, which here is a standard deviation of about 0.08 in the value.", "standard potential against the hydrogen electrode, in V": {"ωB97M-V": 1.21, "PBE0-D3(BJ)": 0.93, "r²SCAN-D4": 0.44}, "agreement": "The 3 methods agree in sign, and span 0.77, or 64% of ωB97M-V's value. They share the structures and the model of the water, whose errors aren't in that spread."}, {"model": "with no outer waters", "equation": "[VO₂Cl₂]⁻ + H₂O + H⁺ + e⁻ ⇌ [VOCl₂(OH)(H₂O)]⁻", "known_error": "Against 76 potentials that were measured, or follow from measured constants, ωB97M-V's values with no outer waters were 0.47 V off on average (83% of their mean size), with a mean error of +0.43. The other methods' average misses were: PBE0-D3(BJ) 0.36, r²SCAN-D4 0.27, LC-ωPBE-D3(BJ) 0.44, CCSD(T) 0.29 (on 12). Between like-charged cases that differ only in the ion or the ligand, the 104 changes were off by 29% of their measured mean size, and 99% of the 83 of 0.2 V or more had the right sign. Within one oxidation state, the 46 changes were off by 18% of their measured mean size, and 100% of the 35 of 0.2 V or more had the right sign. The check of ωB97M-V, whose marks were 0.3 V, 50% and 85%, was missed. For the 6 with this case's charges, the mean error was +0.29, with a standard deviation of 0.45. For the 6 with this ligand, the mean error was +0.51, with a standard deviation of 0.38. Too few have this ion to give an error for those.", "standard potential against the hydrogen electrode, in V": {"ωB97M-V": 0.83, "PBE0-D3(BJ)": 0.62, "r²SCAN-D4": 0.15, "LC-ωPBE-D3(BJ)": 0.79}, "agreement": "The 4 methods agree in sign, and span 0.68, or 82% of ωB97M-V's value. They share the structures and the model of the water, whose errors aren't in that spread.", "in_another_continuum": {"ωB97M-V in C-PCM": 0.89}}], "change_per_unit_of_pH_V": -0.059, "free_energy's_parts_kJ_per_mol, with H₂ as the reductant": {"ωB97M-V energy in a vacuum": -107.1, "ωB97M-V SMD solvation": -24.9, "B3LYP-D4 nuclear motion, with spin and symmetry": 52.1, "total with no outer waters": -79.8, "ωB97M-V change to the model with outer waters": -37.2, "total with 12 outer waters": -117.1}, "species": [{"species": "[VO₂Cl₂]⁻", "spin": "singlet", "coordination_number": 4, "shape": "tetrahedral", "bonds_to_the_centre": [{"donor": "Cl", "B3LYP-D4_lengths_Å": [2.233, 2.234], "ωB97M-V_bond_orders": [0.71, 0.71]}, {"donor": "O", "B3LYP-D4_lengths_Å": [1.609, 1.609], "ωB97M-V_bond_orders": [1.83, 1.82]}], "ωB97M-V_charges_e": {"V": 1.22, "Cl, on average": -0.49, "O, on average": -0.62}, "ωB97M-V_levels_eV": {"highest filled": -10.588, "lowest empty": -0.401}, "ωB97M-V_dipole_D": 2.31, "ωB97M-V_SMD_solvation_energy_kJ_per_mol": -208.0, "B3LYP-D4_zero_point_energy_kJ_per_mol": 23.1, "symmetry_number": 2, "searched": {"relaxations by the learned potential": 528, "constitutions ranked by DFT": 26, "forms that DFT began to relax": 11}, "other_forms": [{"form": "[VO₂Cl₂(H₂O)]⁻", "spin": "singlet", "shape": "trigonal bipyramidal", "donors": {"Cl": 2, "O": 2, "H₂O": 1}, "free_energy_above_it_with_no_outer_waters_kJ_per_mol": {"ωB97M-V": 24.5, "PBE0-D3(BJ)": 31.0, "r²SCAN-D4": 26.8, "LC-ωPBE-D3(BJ)": 27.8}}, {"form": "[VO₂Cl₂(H₂O)₂]⁻", "spin": "singlet", "shape": "octahedral", "donors": {"Cl": 2, "H₂O": 2, "O": 2}, "free_energy_above_it_with_no_outer_waters_kJ_per_mol": {"ωB97M-V": 33.2, "PBE0-D3(BJ)": 44.6, "r²SCAN-D4": 34.3, "LC-ωPBE-D3(BJ)": 40.5}}], "B3LYP-D4_harmonic_wavenumbers_cm⁻¹": "117 189 200 229 315 421 424 962 1012", "B3LYP-D4_atoms_Å": "V 0.000 0.000 0.000; Cl -0.051 1.914 1.149; Cl -1.523 -1.416 0.815; O -0.317 0.297 -1.549; O 1.463 -0.659 0.118", "forms_compared_with_outer_waters": {"about": "Each is from its own search, and as DFT left it. Their free energies are by ωB97M-V and the learned potential's vibrations, and are unsure by about 10 kJ/mol. ", "forms": [{"form": "[VO₂Cl₂]⁻", "spin": "singlet", "shape": "tetrahedral", "donors": {"Cl": 2, "O": 2}, "free_energy_kJ_per_mol": 0}, {"form": "[VO₂Cl₂(H₂O)₂]⁻", "spin": "singlet", "shape": "octahedral", "donors": {"Cl": 2, "H₂O": 2, "O": 2}, "free_energy_kJ_per_mol": 10}]}, "its_clusters_with_outer_waters": [{"hydrogen_bonds_given_to_the_outer_waters": 0, "hydrogen_bonds_taken_from_them": 5, "ωB97M-V_charge_on_them_e": -0.19, "B3LYP-D4_bonds_to_the_centre_Å": {"Cl": [2.214, 2.225], "O": [1.604, 1.621]}, "ωB97M-V_chemical_potential_less_that_with_no_outer_waters_kJ_per_mol": 25.1}], "the_first_cluster's_B3LYP-D4_atoms_Å": "V 0.000 0.000 0.000; Cl -1.395 1.492 -0.855; Cl -0.891 -0.958 1.801; O 0.319 -1.137 -1.111; O 1.374 0.717 0.415; O -1.132 -2.543 -3.152; H -0.758 -2.002 -2.430; H -0.888 -3.466 -2.901; O 4.119 0.632 2.950; H 4.247 0.620 1.970; H 4.973 0.363 3.321; O 2.301 -0.972 -3.138; H 1.767 -1.223 -3.931; H 1.652 -0.966 -2.405; O 1.519 -3.696 -0.682; H 2.316 -3.592 -1.265; H 1.079 -2.825 -0.744; O 4.149 0.444 0.191; H 4.413 -0.507 0.134; H 3.168 0.447 0.201; O 4.220 0.999 -2.609; H 3.540 0.348 -2.886; H 4.275 0.873 -1.638; O 2.229 -1.353 3.278; H 1.394 -0.998 2.935; H 2.885 -0.620 3.176; O 3.095 -3.395 1.633; H 2.733 -2.675 2.205; H 2.440 -3.523 0.911; O 0.590 -1.779 -5.144; H -0.074 -2.109 -4.485; H 0.909 -2.572 -5.599; O 4.926 -2.189 0.073; H 4.329 -2.662 0.718; H 5.833 -2.370 0.361; O 3.718 -3.172 -2.236; H 4.267 -2.822 -1.499; H 3.295 -2.374 -2.635; O -0.219 -5.037 -2.343; H -0.846 -5.557 -1.818; H 0.412 -4.651 -1.685"}, {"species": "[VOCl₂(OH)(H₂O)]⁻", "spin": "doublet", "spins_tried": ["doublet"], "ωB97M-V_⟨S²⟩": 0.763, "coordination_number": 5, "shape": "distorted trigonal bipyramidal", "opposite_each_other": ["Cl and H₂O"], "bonds_to_the_centre": [{"donor": "Cl", "B3LYP-D4_lengths_Å": [2.354, 2.371], "ωB97M-V_bond_orders": [0.53, 0.54]}, {"donor": "O", "B3LYP-D4_lengths_Å": [1.601], "ωB97M-V_bond_orders": [1.95]}, {"donor": "OH", "B3LYP-D4_lengths_Å": [1.877], "ωB97M-V_bond_orders": [0.68]}, {"donor": "H₂O", "B3LYP-D4_lengths_Å": [2.131], "ωB97M-V_bond_orders": [0.27]}], "ωB97M-V_charges_e": {"V": 1.27, "Cl, on average": -0.63, "H₂O": 0.15, "OH": -0.54, "O": -0.62}, "ωB97M-V_spin_on_the_centre": 1.11, "most_positive_proton": {"on": "O", "ωB97M-V_charge_e": 0.435, "B3LYP-D4_bond_length_Å": 0.973}, "ωB97M-V_levels_eV": {"highest filled": -9.272, "lowest empty": 0.67}, "ωB97M-V_dipole_D": 7.72, "ωB97M-V_SMD_solvation_energy_kJ_per_mol": -263.7, "B3LYP-D4_zero_point_energy_kJ_per_mol": 113.7, "symmetry_number": 0.5, "searched": {"relaxations by the learned potential": 264, "constitutions ranked by DFT": 11, "forms that DFT began to relax": 12}, "other_forms": [{"form": "[VOCl₂(OH)(H₂O)₂]⁻", "spin": "doublet", "shape": "octahedral", "donors": {"Cl": 2, "OH": 1, "H₂O": 2, "O": 1}, "free_energy_above_it_with_no_outer_waters_kJ_per_mol": {"ωB97M-V": 12.4, "PBE0-D3(BJ)": 18.3, "r²SCAN-D4": 13.6, "LC-ωPBE-D3(BJ)": 16.5}}, {"form": "[VOCl₂(OH)]⁻", "spin": "doublet", "shape": "tetrahedral", "donors": {"Cl": 2, "O": 1, "OH": 1}, "free_energy_above_it_with_no_outer_waters_kJ_per_mol": {"ωB97M-V": 17.2, "PBE0-D3(BJ)": 12.1, "r²SCAN-D4": 16.5, "LC-ωPBE-D3(BJ)": 14.4}}], "B3LYP-D4_harmonic_wavenumbers_cm⁻¹": "68 137 155 177 179 220 227 252 279 326 339 385 447 581 627 736 999 1559 3729 3782 3806", "B3LYP-D4_atoms_Å": "V 0.000 0.000 0.000; Cl 1.818 0.383 -1.446; Cl -0.871 -1.685 -1.423; O 1.244 0.984 1.423; O -0.225 -1.161 1.458; O -1.121 1.137 -0.120; H 2.142 1.193 1.116; H 1.344 0.478 2.247; H -0.724 -1.962 1.238", "forms_compared_with_outer_waters": {"about": "Each is from its own search, and as DFT left it. Their free energies are by ωB97M-V and the learned potential's vibrations, and are unsure by about 10 kJ/mol. ", "forms": [{"form": "[VOCl₂(OH)(H₂O)]⁻", "spin": "doublet", "shape": "trigonal bipyramidal", "donors": {"Cl": 2, "H₂O": 1, "OH": 1, "O": 1}, "free_energy_kJ_per_mol": 0}, {"form": "[VOCl₂(OH)(H₂O)₂]⁻", "spin": "doublet", "shape": "octahedral", "donors": {"Cl": 2, "OH": 1, "H₂O": 2, "O": 1}, "free_energy_kJ_per_mol": 5}]}, "its_clusters_with_outer_waters": [{"hydrogen_bonds_given_to_the_outer_waters": 3, "hydrogen_bonds_taken_from_them": 5, "ωB97M-V_charge_on_them_e": -0.08, "B3LYP-D4_bonds_to_the_centre_Å": {"Cl": [2.382, 2.42], "O": [1.592], "OH": [1.902], "H₂O": [2.043]}, "ωB97M-V_chemical_potential_less_that_with_no_outer_waters_kJ_per_mol": -3.1}], "the_first_cluster's_B3LYP-D4_atoms_Å": "V 0.000 0.000 0.000; Cl 1.020 1.218 -1.774; Cl -0.359 -1.837 -1.534; O 1.012 1.304 1.204; O 0.520 -1.274 1.313; O -1.498 0.502 0.201; H 1.758 1.895 0.903; H 1.259 0.956 2.103; H 0.184 -2.190 1.216; O -0.170 -4.036 0.857; H -0.411 -3.721 -0.032; H 0.770 -4.324 0.761; O 2.898 3.608 3.405; H 3.521 4.326 3.589; H 3.010 3.419 2.447; O 3.121 -1.981 0.829; H 3.368 -1.502 0.000; H 2.188 -1.695 1.008; O 2.524 -4.628 0.523; H 2.930 -5.117 1.255; H 2.840 -3.695 0.628; O 3.102 2.873 0.730; H 3.885 2.272 0.579; H 3.078 3.485 -0.020; O 4.295 -0.422 2.690; H 4.936 -0.888 3.248; H 3.945 -1.101 2.053; O 3.768 -0.479 -1.382; H 3.879 -1.027 -2.199; H 2.957 0.044 -1.542; O 3.838 -1.954 -3.694; H 3.841 -2.908 -3.521; H 2.904 -1.742 -3.937; O 1.600 -0.028 3.464; H 1.196 -0.700 2.862; H 2.568 -0.154 3.354; O 1.228 -1.153 -4.201; H 1.291 -0.185 -4.151; H 0.734 -1.392 -3.386; O 5.109 1.108 0.481; H 4.944 0.602 1.308; H 4.771 0.521 -0.232; O -0.266 -1.933 -6.435; H 0.372 -2.292 -7.069; H 0.278 -1.660 -5.662"}], "run_times": ["a search by a learned potential (OrbMol-v2, with a cheap continuum), with single points by B3LYP-D4 in C-PCM water in PySCF, 2 runs (3 to 11 atoms): 18 to 83 s each on 8 vCPUs (AMD EPYC, Intel Xeon).", "relaxation of the likeliest forms by B3LYP-D4 in C-PCM water, in PySCF, 3 runs (9 to 12 atoms): 139 to 489 s each on 8 vCPUs (AMD EPYC, Intel Xeon).", "a search by a learned potential (OrbMol-v2, with a cheap continuum), with single points and forces by B3LYP-D4 in C-PCM water in PySCF, 2 runs (12 to 14 atoms): 155 to 199 s each on 8 vCPUs (AMD EPYC).", "relaxation of the likeliest forms by B3LYP-D4 in C-PCM water, in PySCF, 4 runs (3 to 8 atoms): 17 to 145 s each on 4 vCPUs (AMD EPYC).", "a search by a learned potential (OrbMol-v2, with a cheap continuum and a closed-shell stand-in for the centre), with single points by B3LYP-D4 in C-PCM water in PySCF (11 atoms): 66 s on 8 vCPUs (Intel Xeon).", "a search by a learned potential (OrbMol-v2, with a cheap continuum and a closed-shell stand-in for the centre), with single points and forces by B3LYP-D4 in C-PCM water in PySCF, 2 runs (12 to 14 atoms): 116 to 127 s each on 8 vCPUs (AMD EPYC).", "vibrations by B3LYP-D4 in C-PCM water, in PySCF, 5 runs (2 to 8 atoms): 5 to 139 s each on 4 vCPUs (AMD EPYC, Intel Xeon).", "def2-TZVPD single points in PySCF, in four functionals in SMD water, and in ωB97M-V also in C-PCM and a vacuum, 10 runs (2 to 12 atoms): 5 to 387 s each on 4 vCPUs (AMD EPYC, Intel Xeon).", "vibrations by B3LYP-D4 in C-PCM water, in PySCF, 3 runs (9 to 12 atoms): 106 to 218 s each on 16 vCPUs (AMD EPYC, Intel Xeon).", "a search for forms with more bound waters by a learned potential (OrbMol-v2, with a cheap continuum), with single points by B3LYP-D4 in C-PCM water in PySCF (14 atoms): 46 s on 8 vCPUs (Intel Xeon).", "a search of outer waters by a learned potential (OrbMol-v2, with a cheap continuum), 4 runs (41 to 48 atoms): 493 to 930 s each on 32 vCPUs (AMD EPYC, Intel Xeon).", "relaxation with outer waters by B3LYP-D4 in C-PCM water, in PySCF, 8 runs (41 to 48 atoms): 724 to 1,419 s each on 16 vCPUs (AMD EPYC, Intel Xeon).", "a search of outer waters by a learned potential (OrbMol-v2, with a cheap continuum), with a closed-shell stand-in for the centre, 4 runs (41 to 48 atoms): 759 to 1,223 s each on 32 vCPUs (AMD EPYC).", "def2-TZVPD single points in PySCF, in three functionals in SMD water, 4 runs (41 to 48 atoms): 774 to 1,453 s each on 16 vCPUs (AMD EPYC).", "vibrations with outer waters by B3LYP-D4 in C-PCM water, in PySCF, 3 runs (41 to 45 atoms): 1,735 to 1,753 s each on 32 vCPUs (AMD EPYC, Intel Xeon).", "relaxation by B3LYP-D4 in C-PCM water, in PySCF (2 atoms): 17 s on 4 vCPUs (AMD EPYC)."]}